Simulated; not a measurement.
{"formula": "K3CdB5O10", "space_group": "P2_1/c", "property": "relaxed structure and ground state", "method": {"name": "vdW-DF-cx", "program": "VASP 6.6.1", "in_general": "The crystal is relaxed with density functional theory in VASP, a plane-wave PAW code, using vdW-DF-cx, a nonlocal van der Waals functional, with spin. DFT starts from a learned potential's guess (PET-MAD or PET-OMat) where that lies near the starting structure, and from the starting structure too where the guess goes far. A few collinear magnetic orders are tried wherever a moment survives, and the relaxation keeps the starting symmetry unless such an order lowers it. All this is at 0 K, for perfectly ordered crystals, without zero-point energy, spin–orbit coupling or a Hubbard U. VASP gives the energies, forces and stresses, and our own optimiser moves the atoms and the cell, with the stress corrected for the finite cutoff."}, "values": {"volume_Å3_per_atom": 13.7, "density_g_per_cm3": 2.83, "formation_energy_eV_per_atom": -2.298, "band_gap_eV": 3.99, "least_direct_gap_eV": 4.07, "magnetic_order": "none"}, "structure": {"cell": {"a": 7.54, "b": 19.031, "c": 8.364, "beta": 119.81}, "sites": [["K", "4e", 0.1215, 0.0771, 0.14], ["K", "4e", 0.1423, 0.0665, 0.6972], ["K", "4e", 0.2927, 0.7478, 0.0747], ["Cd", "4e", 0.3885, 0.5935, 0.3596], ["B", "4e", 0.0423, 0.1892, 0.3474], ["B", "4e", 0.2918, 0.2154, -0.0105], ["B", "4e", 0.3468, 0.5732, 0.9878], ["B", "4e", 0.3626, 0.5686, 0.6999], ["B", "4e", 0.4146, 0.1572, 0.5528], ["O", "4e", 0.0873, 0.2384, 0.8813], ["O", "4e", 0.1444, 0.6708, 0.285], ["O", "4e", 0.1941, 0.1404, 0.4506], ["O", "4e", 0.2668, 0.5465, 0.0873], ["O", "4e", 0.2732, 0.547, 0.8065], ["O", "4e", 0.3075, 0.5335, 0.5408], ["O", "4e", 0.3223, 0.1456, 0.0081], ["O", "4e", 0.446, 0.2344, 0.5675], ["O", "4e", 0.4889, 0.6272, 0.0498], ["O", "4e", 0.4938, 0.6258, 0.7597]], "relaxed_in": "vdW-DF-cx", "starting_structure": "a measured one from the Crystallography Open Database", "before_relaxation": {"space_group": "P2_1/c", "cell": {"a": 7.671, "b": 19.177, "c": 8.287, "beta": 120.98}, "sites": [["K", "4e", 0.1346, 0.0781, 0.1411], ["K", "4e", 0.1557, 0.0655, 0.7015], ["K", "4e", 0.2741, 0.7474, 0.0544], ["Cd", "4e", 0.3726, 0.5973, 0.3479], ["B", "4e", 0.0626, 0.1896, 0.3656], ["B", "4e", 0.309, 0.2165, 0.0004], ["B", "4e", 0.3367, 0.5742, 0.9767], ["B", "4e", 0.3502, 0.5694, 0.6865], ["B", "4e", 0.4313, 0.1584, 0.5632], ["O", "4e", 0.108, 0.2398, 0.8995], ["O", "4e", 0.1278, 0.6717, 0.2573], ["O", "4e", 0.213, 0.1415, 0.4584], ["O", "4e", 0.2631, 0.5475, 0.0768], ["O", "4e", 0.2666, 0.5473, 0.794], ["O", "4e", 0.2968, 0.5353, 0.5273], ["O", "4e", 0.3392, 0.1478, 0.0156], ["O", "4e", 0.4624, 0.2343, 0.5782], ["O", "4e", 0.4744, 0.6282, 0.0375], ["O", "4e", 0.4754, 0.6268, 0.7457]]}}, "measured": ["Measured at an unlisted temperature: a = 7.671 Å, b = 19.177 Å, c = 8.287 Å and β = 120.98° (Yu et al., Journal of Solid State Chemistry, 2011; COD 1563216). The relaxed volume is 0.4% smaller. In the measured cell, the relaxed fractional coordinates put every atom within 0.20 Å of its measured place."], "notes_on_the_results": {"notes": ["Relaxed K₃CdB₅O₁₀: space group P2_1/c, 76 atoms in the primitive cell, 13.70 Å³ per atom, 2.83 g/cm³", "Neighbours: K1 and K3 have 8 O (7 at 2.61 to 3.08 and 1 at 3.45 to 3.48 Å) [more O from 3.69 Å]. K2 has 7 O at 2.68 to 3.14 Å [2 more O at 3.66 to 3.72 Å]. Cd has 4 O at 2.14 to 2.21 Å [CdO₄, with angles of 94 to 122°]. B1, B2, B3 and B4 have 3 O at 1.33 to 1.42 Å. B5 has 4 O (2 at 1.48 and 2 at 1.49 Å). O1 has 2 B at 1.41 Å (120° apart) and 2 K at 3.08 and 3.45 Å. O2 and O6 have 1 B at 1.33 to 1.36 Å, 1 Cd at 2.19 to 2.21 Å (B–O–Cd 111 to 143°) and 3 K at 2.61 to 3.14 Å. O3, O8, O9 and O10 have 2 B at 1.39 to 1.49 Å (124 to 125° apart) and 2 K at 2.66 to 2.95 Å. O4 and O7 have 1 B at 1.34 to 1.35 Å, 1 Cd at 2.14 to 2.18 Å (B–O–Cd 114 to 126°) and 2 K at 2.62 to 2.83 Å. O5 has 2 B at 1.42 Å (121° apart) and 3 K (1 at 2.69, 1 at 3.14 and 1 at 3.48 Å). The shortest K–B distance is 2.99 Å, K–Cd 3.47 Å and K–K 3.63 Å.", "Formation energy: −2.298 eV per atom, from bcc K (space group Im-3m), hcp Cd (space group P6_3/mmc), α-rhombohedral B (space group R-3m) and O₂ molecules.", "Magnetism: no moments survive from a start with parallel spins.", "Band gap (vdW-DF-cx): 3.99 eV, indirect, from a point near k = (0.33, 0, −0.4) to Γ. The least direct gap is 4.07 eV, at Γ. Here k is in the reciprocal axes of the conventional cell."]}, "run_times": {"this_calculation": ["The learned potential PET-MAD, first guess at the structure, which DFT may not use (76 atoms): 24 s on 4 vCPUs (Intel Xeon).", "VASP, vdW-DF-cx single point, 2 runs (76 atoms): 19 min (24 k-points) and 38 min (9 k-points, spin-polarised, light settings) on 32 vCPUs (AMD EPYC).", "The learned potential PET-OMat, finite-difference Hessian to precondition DFT's relaxation (76 atoms): 23 s on 4 vCPUs (Intel Xeon).", "VASP, vdW-DF-cx relaxation (76 atoms, 9 k-points, 7 steps): 45 min on 32 vCPUs (AMD EPYC).", "VASP, vdW-DF-cx single point with band energies (76 atoms, 10 k-points, bands at 58 k-points): 39 min on 32 vCPUs (AMD EPYC).", "Together these used 75 vCPU-hours."]}}